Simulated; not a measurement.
{"formula": "CrNb4S8", "space_group": "P6_3/mmc", "property": "surface energy and work function", "of": {"face": "(1 0 -1 0)", "termination": "half a plane of Nb, with 2 S at 0.93 Å, 2 S at 1.90 Å, CrNb2 at 2.86 Å, 2 S at 3.82 Å, 2 S at 4.79 Å, 2 Nb at 5.75 Å and 2 S at 6.72 Å beneath it as cut"}, "method": {"name": "r²SCAN on a slab", "program": "dft", "known_error": "In our r²SCAN tests on four faces of Fe and Ni, work functions were 0.25 to 1.0 eV too low, and Fe's mean surface energy matched measurement; other magnets' are untested."}, "notes": ["The slab was started in the crystal's magnetic order, and no other was tried at the face.", "The surface stress is rough: in our test on one face of a metal, it went from 0.8 to 1.9 N/m with the mesh and the thickness.", "The moments are sizes, for each element's outermost atoms, however deep those lie. Each is within a sphere whose radius is about 0.4 of its atom's shortest bond, so a change in that bond at the face changes the value by that alone.", "The cut leaves half of one plane on each side, and a face that ends in a whole plane can have very different values.", "The cut breaks 9.9 Nb–Nb (3.34 to 3.46 Å) and 9.9 Nb–S (2.51 Å) bonds per nm², for the two new faces together.", "The slab is bare and stoichiometric. A learned potential (PET-OMat) chose its cut and starting positions, from which r²SCAN relaxed it. A reconstruction may have been missed, and no other thickness was tried.", "The remaining notes are on the crystal's structure and ground state.", "Without a U, r²SCAN can turn an insulating sulfide or selenide with moments into a metal, as r²SCAN did GaV₄S₈ in our tests, though most such metals had no gap in HSE06 either.", "r²SCAN can give a metal moments that are too large, or that the real one lacks, and can choose the wrong order."], "values": {"surface_energy_J_per_m2": 1.15, "work_function_eV": 4.03, "tensile_surface_stress_averaged_over_directions_N_per_m": 0.7, "outer_atoms_move_out_from_slab_middle_A": {"Nb": -0.26}, "moment_within_spheres_of_topmost_atoms_μB": {"Cr": 2.63}, "their_moment_within_spheres_in_the_crystal_μB": {"Cr": 2.69}}, "structure": {"cell": {"a": 6.682, "c": 12.106}, "sites": [["Cr", "2a", 0, 0, 0], ["Nb", "2b", 0, 0, 0.25], ["Nb", "6h", 0.4937, 0.9874, 0.25], ["S", "4f", "1/3", "2/3", 0.1185], ["S", "12k", 0.1661, 0.3322, 0.6212]], "relaxed_in": "r²SCAN", "starting_structure": "a calculated one from the Materials Project", "slab": {"atoms": 52, "thickness_A": 11.6, "surface_cell": {"a": 6.68, "b": 12.11, "gamma": 90.0}}}, "ground_state": {"method": "r²SCAN", "program": "dft", "energy_above_hull_meV_per_atom": 0, "magnetic_order": "antiferromagnetic"}, "run_times": {"this_property": ["The learned potential PET-OMat, first guess at the structure, which DFT may not use (52 atoms): 14 s on 4 vCPUs (AMD EPYC).", "The learned potential PET-OMat, screening and relaxations of candidate slabs, 5 runs: from 9 s (at most 96 atoms) to 5.2 min (at most 159 atoms, 6 faces) on 16 vCPUs, summing to 11 min.", "r²SCAN relaxation in a fixed cell, 4 runs (spin-polarised, cell with vacuum): from 1.9 min (52 atoms, 18 k-points, 6 steps) to 23 min (104 atoms, 9 k-points, 15 steps) on 16 vCPUs (AMD EPYC), summing to 33 min.", "r²SCAN single point, 7 runs (spin-polarised): from 91 s (52 atoms, 270 k-points) to 9.6 min (104 atoms, 20 k-points, cell with vacuum) on 16 vCPUs (AMD EPYC), summing to 25 min.", "Together these used 19 vCPU-hours.", "These runs were for 4 cuts of its faces together."]}}